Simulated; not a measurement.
{"formula": "C36H22F10", "space_group": "P-1", "property": "band gap", "method": {"name": "HSE06, without phonons or spin–orbit coupling, but for the values that name the coupling", "program": "dft", "known_error": ""}, "notes": ["Coordinates of k are in the reciprocal axes of the conventional cell."], "values": {"band_gap_eV": 2.0, "gap_type": "direct", "valence_top_at": "zone-boundary point k = (0.5, 0, 0.5)", "conduction_bottom_at": "zone-boundary point k = (0.5, 0, 0.5)", "least_direct_gap_eV": 2.0, "band_gap_with_spin_orbit_eV": 2.0}, "structure": {"cell": {"a": 5.911, "b": 8.269, "c": 13.903, "alpha": 82.63, "beta": 86.45, "gamma": 84.49}, "sites": [["C", "2i", 0.0045, 0.0106, 0.2777], ["C", "2i", 0.0158, 0.507, 0.2744], ["C", "2i", 0.0221, 0.3759, 0.1263], ["C", "2i", 0.0266, 0.8823, 0.1294], ["C", "2i", 0.1004, 0.0464, 0.3653], ["C", "2i", 0.1147, 0.5467, 0.3598], ["C", "2i", 0.122, 0.4046, 0.2089], ["C", "2i", 0.1234, 0.9109, 0.2131], ["C", "2i", 0.1933, 0.5515, 0.8946], ["C", "2i", 0.1916, 0.0483, 0.8923], ["C", "2i", 0.1995, 0.4189, 0.7511], ["C", "2i", 0.2148, 0.9203, 0.7455], ["C", "2i", 0.3035, 0.4465, 0.8331], ["C", "2i", 0.3119, 0.9496, 0.8293], ["C", "2i", 0.3053, 0.985, 0.3993], ["C", "2i", 0.3118, 0.4787, 0.3989], ["C", "2i", 0.3959, 0.0298, 0.4838], ["C", "2i", 0.3995, 0.532, 0.4813], ["H", "2i", -0.0036, 0.1323, 0.4065], ["H", "2i", 0.0185, 0.6432, 0.3951], ["H", "2i", 0.1211, 0.8053, 0.0804], ["H", "2i", 0.2665, 0.0708, 0.9579], ["H", "2i", 0.293, 0.8558, 0.2284], ["H", "2i", 0.3089, 0.8428, 0.6965], ["H", "2i", 0.2925, 0.1174, 0.5241], ["H", "2i", 0.3015, 0.6306, 0.5147], ["H", "2i", 0.4119, 0.3801, 0.3673], ["H", "2i", 0.4121, 0.8977, 0.3605], ["H", "2i", 0.4814, 0.8953, 0.8457], ["F", "2i", 0.1307, 0.276, 0.0673], ["F", "2i", 0.2929, 0.5836, 0.9722], ["F", "2i", 0.3085, 0.312, 0.6961], ["F", "2i", 0.3303, 0.3305, 0.2238], ["F", "2i", 0.507, 0.3709, 0.8542]], "relaxed_in": "r²SCAN+rVV10", "starting_structure": "a measured one from the Crystallography Open Database"}, "ground_state": {"method": "r²SCAN+rVV10", "program": "dft", "energy_above_hull_meV_per_atom": 292, "band_gap_eV": 1.53, "magnetic_order": "none"}, "notes_on_the_results": {"notes": ["Spin–orbit coupling doesn't change the gap in r²SCAN on this structure, and so is taken not to change HSE06's.", "The remaining notes are on the crystal's structure and ground state.", "Its volume ends 6% smaller than in the measured structure from which it began. The calculation leaves out thermal and zero-point expansion."]}, "run_times": {"this_property": ["HSE06 single point with band energies (68 atoms, 18 k-points, bands at 8 k-points): 62 s on 32 vCPUs (Intel Xeon).", "r²SCAN single point, 2 runs (68 atoms): 17 s (18 k-points) and 36 s (72 k-points) on 16 vCPUs (Intel Xeon).", "r²SCAN single point with band energies, 2 runs (68 atoms, 18 k-points): 28 s (bands at 31 k-points) and 46 s (bands at 70 k-points) on 16 vCPUs (Intel Xeon).", "r²SCAN+SOC single point with band energies (68 atoms, 18 k-points, with a search for the band edges over many further k-points): 56 s on 16 vCPUs (Intel Xeon).", "Together these used 82 vCPU-minutes.", "Of these, the runs added for a study of the band edges with spin–orbit coupling (methods run: r²SCAN, r²SCAN+SOC) used 49 vCPU-minutes.", "A calculation may also rest on runs that weren't added for it."]}}